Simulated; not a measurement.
{"formula": "Cs2PaF7", "space_group": "C2/c", "property": "Seebeck coefficient against doping and temperature", "of": {"carriers": "holes"}, "method": {"name": "Boltzmann equation at a constant relaxation time, on r²SCAN's bands with spin–orbit coupling", "program": "The DFT code and BoltzTraP2 26.3.1", "known_error": "In our only tests with gaps over 1 eV in r²SCAN, on three oxides and TiCoSb, whose gaps reach 2.2 eV, it fell short of all 14 measured coefficients, typically by a third."}, "notes": ["BoltzTraP2 interpolated the bands from 37 k-points that symmetry leaves distinct, and misses further points near the edges by about 1 meV.", "Each mass is that of one parabolic band with as many holes and the same conductivity or Seebeck coefficient.", "The values without an axis are for grains of all orientations side by side. In so low a symmetry the axes are the conductivity's principal ones, which are found anew at each doping and temperature.", "While one sign of carrier conducts, the coefficient depends on how the relaxation time changes with energy, and not on its length. The second set of values has scattering in proportion to the density of states, which in doped crystals missed measurements by more, nearly always falling short, and sometimes had the wrong sign.", "Doping only moves the Fermi level in the static crystal's bands, which is crude at 10²¹ per cm³. Phonon drag and polarons are left out, and whether the crystal can be so doped or so heated isn't calculated.", "The remaining notes are on the crystal's structure and ground state.", "Few compounds of Pa have been made, so a missing competing phase is likelier than usual.", "Where empty 5f levels set the gap, that in r²SCAN can be far narrower than a hybrid functional's, and we haven't tested it against measurement.", "With spin–orbit coupling a gap in r²SCAN is usually too narrow, so it needn't be nearer the real one than the gap without."], "caution": "Some of these results are doubtful; see the notes after them.", "structure": {"cell": {"a": 14.459, "b": 7.305, "c": 8.3, "beta": 122.63}, "sites": [["Cs", "8f", 0.1703, 0.0122, 0.1197], ["Pa", "4e", 0, 0.4693, 0.25], ["F", "4e", 0, 0.1653, 0.25], ["F", "8f", 0.0688, 0.3778, 0.0752], ["F", "8f", 0.1052, 0.3002, 0.7882], ["F", "8f", 0.1626, 0.38, 0.4725]], "relaxed_in": "r²SCAN", "starting_structure": "a measured one from the Crystallography Open Database"}, "values": {"net_doping_per_cm3": [1e+18, 1e+19, 1e+20, 1e+21], "seebeck_coefficient_microvolt_per_K": {"300 K": [752, 553, 354, 152], "600 K": [792, 593, 394, 193], "900 K": [828, 629, 431, 232]}, "seebeck_coefficient_with_scattering_by_density_of_states_microvolt_per_K": {"300 K": [714, 515, 317, 121], "600 K": [773, 574, 376, 176], "900 K": [816, 617, 419, 222]}, "seebeck_coefficient_by_axis_microvolt_per_K": {"best conducting": {"300 K": [752, 554, 355, 152], "600 K": [792, 594, 395, 193], "900 K": [831, 633, 435, 237]}, "second": {"300 K": [753, 554, 356, 155], "600 K": [793, 594, 396, 194], "900 K": [826, 628, 430, 231]}, "third": {"300 K": [749, 550, 352, 150], "600 K": [789, 590, 392, 190], "900 K": [817, 618, 420, 220]}}, "conductivity_over_relaxation_time_1e18_per_ohm_m_s": {"300 K": [0.00074, 0.0074, 0.073, 0.61], "600 K": [0.00036, 0.0036, 0.036, 0.32], "900 K": [0.00024, 0.0024, 0.024, 0.22]}, "conductivity_over_relaxation_time_by_axis_1e18_per_ohm_m_s": {"best conducting": {"300 K": [0.0013, 0.013, 0.13, 1.1], "600 K": [0.00064, 0.0064, 0.063, 0.56], "900 K": [0.00043, 0.0043, 0.043, 0.4]}, "second": {"300 K": [0.00047, 0.0047, 0.046, 0.39], "600 K": [0.00023, 0.0023, 0.023, 0.2], "900 K": [0.00016, 0.0016, 0.016, 0.14]}, "third": {"300 K": [0.00045, 0.0045, 0.044, 0.36], "600 K": [0.00021, 0.0021, 0.021, 0.19], "900 K": [0.00014, 0.0014, 0.014, 0.13]}}, "fermi_level_below_the_valence_band_top_eV": {"300 K": [-0.19, -0.13, -0.07, -0.01], "600 K": [-0.42, -0.3, -0.18, -0.06], "900 K": [-0.66, -0.49, -0.31, -0.12]}, "conductivity_mass_in_electron_masses": {"300 K": [38, 38, 39, 46], "600 K": [78, 78, 79, 89], "900 K": [120, 120, 120, 130]}, "seebeck_mass_in_electron_masses": {"300 K": [7.4, 7.4, 7.3, 6.2], "600 K": [5.0, 5.0, 5.0, 4.5], "900 K": [4.4, 4.4, 4.4, 4.2]}, "highest_power_factor_over_relaxation_time_1e10_W_per_m_K2_s": {"300 K": 1.6, "600 K": 1.2, "900 K": 1.2}, "doping_at_that_power_factor_per_cm3": {"300 K": 6e+20, "600 K": 9e+20, "900 K": 1e+21}, "seebeck_coefficient_at_that_power_factor_microvolt_per_K": {"300 K": 197, "600 K": 203, "900 K": 232}, "gap_of_these_bands_eV": 4.34}, "ground_state": {"method": "r²SCAN", "program": "dft", "energy_above_hull_meV_per_atom": 0, "magnetic_order": "none"}, "notes_on_the_results": {"notes": ["The holes are so heavy that they may hop rather than move in bands, which the calculation assumes.", "The bands have a gap of 4.34 eV, against a gap of 4.61 eV without spin–orbit coupling. r²SCAN puts empty f bands too low and filled ones too high, so these results would be unreliable if the narrow f bands of Pa lay near a band edge, which this calculation doesn't tell.", "Within 0.3 eV of their top, the valence bands have maxima at Γ (one valley), at Γ (one valley, 0.07 eV lower), at the zone-boundary point k = (0.5, 0.5, 0) (one valley, 0.24 eV lower) and at Γ (one valley, 0.27 eV lower). Here k is in the reciprocal axes of the conventional cell. Valleys with a barrier of under 15 meV between them count as one.", "The highest power factor is sought among the dopings of 10¹⁷ to 10²¹ per cm³ that give the coefficient the carriers' own sign, and leave the Fermi level within 0.5 eV of the gap. At 900 K it is still rising at one of those limits."]}, "run_times": {"this_property": ["r²SCAN+SOC single point with band energies, 2 runs (20 atoms, 30 k-points): 23 s (bands at 32 k-points) and 78 s (bands at 37 k-points) on 16 vCPUs.", "BoltzTraP2, band interpolation and Boltzmann transport (20 atoms, 33 bands, 37 irreducible k-points): 8 s on 4 vCPUs (AMD EPYC).", "BoltzTraP2, band interpolation and search for valleys (20 atoms, 33 bands, 37 irreducible k-points): 3 s on 4 vCPUs (AMD EPYC).", "Together these used 28 vCPU-minutes."]}}